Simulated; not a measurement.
{"formula": "SbTe3", "space_group": "Pmmm", "property": "Bader charges", "method": {"name": "r²SCAN+rVV10, with Bader's analysis of the density", "program": "our DFT code", "known_error": "In our tests on over 100 crystals, our DFT code's and VASP's mean charges of an element differed by 0.01 e in the median, and by about 0.3 e at most, in perchlorates, where our DFT code's match a calculation with all the electrons."}, "notes": ["A Bader charge is not an oxidation state: in a salt it's usually smaller, and in an alloy it also counts how the atoms share the space.", "Our own script averages the atoms' charges, and gives any maximum of the density on a bond between two like atoms of a non-metal or metalloid to those atoms.", "Electrons between the atoms, as in an electride, count as an atom's unless the density has a maximum there.", "The values leave out spin–orbit coupling."], "values": {"mean_charges_e": {"Sb": 0.27, "Te": -0.09}, "mean_basin_volumes_Å3": {"Sb": 27.6, "Te": 32.6}}, "structure": {"cell": {"a": 3.065, "b": 4.308, "c": 9.506}, "sites": [["Sb", "1a", 0, 0, 0], ["Te", "1c", 0, 0, 0.5], ["Te", "2r", 0, 0.5, 0.233]], "relaxed_in": "r²SCAN+rVV10", "starting_structure": "a calculated one from the Alexandria database"}, "ground_state": {"method": "r²SCAN+rVV10", "program": "our DFT code", "energy_above_hull_meV_per_atom": 112, "magnetic_order": "none"}, "notes_on_the_results": {"notes": ["The remaining notes are on the crystal's structure and ground state.", "The crystal's relaxation began in space group P2/m with 4 atoms in the primitive cell, and ended within 0.03 Å of the higher symmetry of space group Pmmm."]}, "run_times": {"this_property": ["Our DFT code, r²SCAN+rVV10 single point with Bader charges (4 atoms, 1,650 k-points): 13 s on 16 vCPUs (AMD EPYC)."]}}